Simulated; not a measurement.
{"material": "amorphous SiO₂/largely crystalline HfO₂ with an oxide layer of 75% Ti and 25% Lu", "family": "dipole layers between amorphous silica and largely crystalline hafnia", "design": {"dopant": "Ti", "codopant": "Lu", "share": 25}, "added_cations_1e14_per_cm2": {"Lu": 1.81, "Ti": 5.44}, "method": "Learned potentials made this structure. NEP89 quenched the two films, and PET-MAD relaxed them, and then, with every mass set to 25 u, melted the middle of the stack at 5000 K, held it at 3200 K for 4.5 ps, cooled it to 1400 K in 9 ps and then to 100 K, and relaxed it. r²SCAN at 500 eV (PAW, Γ point, dipole correction) then relaxed it for up to 12 steps, towards 0.12 eV/Å. Atoms tagged 0 stayed where the potentials put them, and those tagged 2 moved as one body. The undoped stacks' and crystalline oxides' values were calculated beforehand in the DFT code, with the same PAW files. A threshold shift is the vacuum step of a blank, which is the same stack with a layer of HfO₂, less this stack's.", "check_against_measurements": "This method missed its check: for six elements, differences between mean shifts were 0.32 V off, where 0.25 was allowed and predicting no change gives 0.44. That supports a large change's direction, and not its size. The other quantities are unchecked. No measured shift was compared for Lu. Measured with Ti alone, in other stacks: about +0.25 V for 1 nm of its oxide (Maeng et al., Applied Physics Letters 96, 082905, 2010).", "limits": "There is no silicon channel, gate metal or fixed charge, and the layer was put at the interface by hand. The potentials have no explicit long-range electrostatics. PET-MAD's energies favour large dipoles more than r²SCAN's do, so it probably exaggerates differences between layers. The slab's free faces can set its gap. The melt's height is fixed by an assumed volume for each oxide, which the added thickness mostly repeats.", "note": "This is one small glass. Its step scatters from glass to glass by 0.6 to 1.2 V, depending on the layer, so only the mean of many is a prediction. A state's shares are as the DFT code divides it among the atoms, and another division would give other shares.", "zero_of_the_shifts": "The blank only adds HfO₂ to HfO₂, which should shift nothing, yet its vacuum step lies 0.26 ± 0.05 V from that of the stack with no layer, for an unknown cause. So the zero of these shifts is unsure by about that much, and those from the blank were mostly more negative than the measured ones. This layer's mean shift is negative from the blank and positive from the stack with no layer, so the calculation doesn't show which way it moves a threshold.", "threshold_shift_of_all_cells_V": {"mean": -0.099, "standard_error": 0.064, "cells": 126, "mean_from_the_stack_with_no_layer": 0.167}, "r2SCAN": {"vacuum_step_hafnia_less_silica_eV": -1.256, "slab_gap_eV": 3.096, "highest_filled_state_shares": {"O": 0.95, "Si": 0.0, "Hf": 0.04, "Ti": 0.0, "Lu": 0.0}, "lowest_empty_state_shares": {"O": 0.23, "Si": 0.0, "Hf": 0.02, "Ti": 0.74, "Lu": 0.0}, "threshold_shift_V": 0.482, "largest_force_left_eV_per_angstrom": 0.114, "dopants": {"Lu": {"effective_coordination_number": 6.29, "oxygen_bond_angstrom": 2.277, "share_of_its_oxygens_on_Si": 0.17, "share_of_its_oxygens_on_Hf": 0.67}, "Ti": {"effective_coordination_number": 4.2, "oxygen_bond_angstrom": 1.868, "share_of_its_oxygens_on_Si": 0.29, "share_of_its_oxygens_on_Hf": 0.43}}, "Si_O_Si_bridges": 43, "oxygens_on_one_Si": 11, "O_O_bonds": 0}, "structure_from_the_learned_potentials": {"cell_angstrom": [10.5, 10.5, 29.0], "elements": "O O O O O O Si O O O O Si O Si O O O O O O Si Si O O O Si O O Si Si O O Si O O O Si Si O O O Si O Si O Si O O O O O Si Si Si O O Si Si O Si O Si O Si O O O Si O O O Si O O O Hf O O O Hf Hf Hf O O O Hf Hf O O O O O O O O O O O Hf O O Hf O Hf O Hf O O Hf Hf O O Hf O O Hf Hf Hf O O O O O Hf Hf Hf O O O O O O Hf O O O Hf Hf O O Hf Hf O O O O O Ti Ti O O Ti O Ti O O O Lu Lu O O O Ti O Ti O O", "tags": "10001101011011010100010001101011110100110100101110011000110110110010001012112222121121221212222111111221211221212112211222212111121221121112221211111111111111111111111", "positions_angstrom": [[0.056, 5.42, 12.426], [0.661, 9.747, 8.162], [6.392, 0.08, 5.897], [7.056, 6.276, 7.787], [9.084, 1.106, 11.607], [6.69, 4.531, 9.843], [3.548, 4.322, 8.409], [0.744, 0.396, 12.814], [1.014, 5.761, 5.539], [2.231, 8.751, 10.203], [7.675, 9.952, 12.992], [2.032, 4.522, 5.838], [3.768, 6.977, 11.561], [6.398, 9.377, 9.92], [0.21, 8.219, 6.044], [8.53, 2.135, 9.428], [8.786, 9.761, 6.887], [3.663, 5.395, 9.58], [6.623, 9.384, 8.311], [3.448, 2.837, 9.056], [7.683, 5.137, 8.718], [3.604, 8.512, 11.037], [4.848, 4.446, 7.439], [6.923, 8.059, 5.962], [3.56, 4.6, 5.186], [10.328, 6.079, 9.496], [6.711, 7.632, 13.6], [0.083, 6.417, 7.95], [1.653, 10.041, 9.405], [8.781, 2.547, 7.911], [7.218, 8.367, 10.919], [2.475, 4.654, 11.839], [0.203, 5.329, 18.91], [3.51, 9.35, 12.439], [0.452, 0.403, 5.784], [0.554, 2.834, 11.748], [10.4, 6.648, 6.34], [6.131, 1.59, 6.464], [0.634, 4.731, 9.941], [9.126, 7.72, 12.601], [1.228, 3.154, 5.389], [0.919, 4.372, 11.512], [7.602, 1.926, 7.024], [0.953, 1.858, 6.35], [0.214, 7.229, 10.571], [5.069, 4.354, 5.833], [8.753, 5.867, 9.693], [4.857, 8.987, 10.165], [6.906, 2.63, 11.544], [2.431, 1.623, 6.959], [10.278, 2.245, 7.404], [0.188, 1.265, 11.588], [7.798, 1.547, 10.75], [3.51, 1.493, 8.152], [5.62, 2.829, 5.512], [5.017, 1.381, 7.618], [7.67, 8.416, 12.493], [6.571, 4.218, 11.464], [8.871, 6.285, 5.854], [3.75, 5.396, 11.198], [0.844, 0.632, 10.264], [7.275, 6.494, 6.195], [7.444, 4.894, 12.649], [0.025, 7.048, 12.184], [2.263, 4.556, 7.45], [8.531, 4.134, 7.779], [6.776, 0.375, 10.37], [10.399, 9.663, 6.716], [6.222, 5.468, 5.44], [3.064, 0.186, 8.961], [1.243, 7.738, 13.008], [7.186, 9.444, 6.776], [3.897, 6.647, 20.157], [4.0, 10.271, 23.802], [5.627, 6.252, 18.233], [7.196, 9.981, 17.513], [9.236, 2.624, 21.8], [7.496, 7.831, 23.756], [7.502, 10.273, 23.804], [5.747, 3.872, 23.384], [5.819, 2.563, 19.703], [7.499, 1.213, 22.279], [3.697, 4.057, 16.701], [4.027, 8.079, 15.161], [3.998, 2.578, 23.751], [9.186, 2.509, 16.412], [4.002, 6.458, 22.278], [9.249, 0.094, 21.99], [3.92, 0.914, 16.537], [3.996, 5.021, 23.81], [0.49, 9.227, 19.831], [2.242, 2.618, 21.799], [0.502, 5.018, 23.814], [9.244, 7.872, 21.799], [5.751, 0.095, 21.987], [7.377, 9.165, 19.436], [0.587, 1.413, 16.542], [5.94, 1.076, 18.334], [2.091, 3.131, 19.822], [9.664, 4.195, 17.992], [0.503, 1.547, 20.15], [5.752, 9.123, 23.376], [5.745, 2.621, 21.796], [3.816, 5.37, 18.193], [7.497, 5.023, 23.814], [9.027, 2.937, 19.711], [3.992, 9.197, 19.896], [0.492, 2.576, 23.754], [9.246, 3.873, 23.389], [5.703, 7.836, 19.56], [5.751, 5.342, 21.994], [4.045, 1.42, 20.158], [7.499, 6.461, 22.284], [7.526, 1.63, 20.291], [7.254, 3.878, 19.054], [2.253, 9.12, 23.377], [0.503, 6.455, 22.282], [4.083, 0.23, 18.451], [0.222, 4.131, 20.151], [2.258, 7.867, 21.792], [7.492, 2.58, 23.757], [4.006, 7.829, 23.75], [9.25, 5.346, 22.002], [2.305, 8.136, 19.712], [3.999, 1.209, 22.277], [0.43, 0.362, 18.475], [5.298, 9.089, 17.768], [6.759, 9.624, 15.42], [7.579, 6.742, 20.067], [0.507, 7.826, 23.748], [2.89, 7.219, 17.918], [2.251, 5.34, 21.992], [9.25, 9.124, 23.382], [2.192, 9.665, 17.957], [9.693, 6.608, 18.139], [0.5, 10.267, 23.807], [9.175, 8.109, 19.605], [2.709, 2.366, 16.377], [1.741, 4.842, 18.456], [2.247, 0.092, 21.988], [0.498, 1.208, 22.281], [2.248, 3.872, 23.384], [7.813, 1.092, 16.274], [5.752, 7.87, 21.792], [9.657, 9.708, 15.003], [2.247, 1.817, 18.343], [0.571, 6.618, 20.061], [7.662, 5.33, 14.473], [8.263, 0.187, 14.571], [4.04, 3.883, 19.544], [6.324, 6.016, 15.565], [2.702, 8.444, 16.534], [9.48, 1.753, 14.503], [0.773, 0.863, 14.575], [9.244, 1.59, 18.279], [2.064, 9.904, 14.964], [9.025, 6.278, 14.992], [7.608, 5.575, 17.596], [9.694, 7.892, 16.163], [7.51, 7.835, 16.871], [9.408, 9.45, 17.861], [7.965, 4.008, 15.808], [2.605, 8.637, 13.815], [5.024, 4.604, 11.771], [6.076, 7.893, 15.351], [1.94, 2.207, 14.537], [1.333, 7.651, 15.876]]}, "structure_after_r2SCAN": {"cell_angstrom": [10.5, 10.5, 29.0], "elements": "O O O O O O Si O O O O Si O Si O O O O O O Si Si O O O Si O O Si Si O O Si O O O Si Si O O O Si O Si O Si O O O O O Si Si Si O O Si Si O Si O Si O Si O O O Si O O O Si O O O Hf O O O Hf Hf Hf O O O Hf Hf O O O O O O O O O O O Hf O O Hf O Hf O Hf O O Hf Hf O O Hf O O Hf Hf Hf O O O O O Hf Hf Hf O O O O O O Hf O O O Hf Hf O O Hf Hf O O O O O Ti Ti O O Ti O Ti O O O Lu Lu O O O Ti O Ti O O", "tags": "10001101011011010100010001101011110100110100101110011000110110110010001012112222121121221212222111111221211221212112211222212111121221121112221211111111111111111111111", "positions_angstrom": [[0.006, 5.369, 12.411], [0.661, 9.747, 8.162], [6.392, 0.08, 5.897], [7.056, 6.276, 7.787], [9.03, 1.075, 11.59], [6.666, 4.532, 9.819], [3.548, 4.322, 8.409], [0.65, 0.307, 12.788], [1.014, 5.761, 5.539], [2.193, 8.779, 10.227], [7.609, 9.869, 12.979], [2.032, 4.522, 5.838], [3.695, 6.968, 11.575], [6.37, 9.341, 9.912], [0.21, 8.219, 6.044], [8.506, 2.117, 9.42], [8.786, 9.761, 6.887], [3.634, 5.407, 9.573], [6.623, 9.384, 8.311], [3.448, 2.837, 9.056], [7.683, 5.137, 8.718], [3.572, 8.507, 11.033], [4.848, 4.446, 7.439], [6.923, 8.059, 5.962], [3.56, 4.6, 5.186], [10.322, 6.046, 9.487], [6.64, 7.55, 13.553], [0.083, 6.417, 7.95], [1.64, 10.064, 9.407], [8.781, 2.547, 7.911], [7.182, 8.309, 10.892], [2.435, 4.622, 11.818], [0.057, 5.15, 18.909], [3.514, 9.34, 12.443], [0.452, 0.403, 5.784], [0.505, 2.798, 11.789], [10.4, 6.648, 6.34], [6.131, 1.59, 6.464], [0.589, 4.674, 9.928], [9.093, 7.671, 12.577], [1.228, 3.154, 5.389], [0.876, 4.327, 11.502], [7.602, 1.926, 7.024], [0.953, 1.858, 6.35], [0.227, 7.183, 10.568], [5.069, 4.354, 5.833], [8.744, 5.865, 9.696], [4.826, 8.941, 10.14], [6.834, 2.602, 11.491], [2.431, 1.623, 6.959], [10.278, 2.245, 7.404], [0.134, 1.235, 11.584], [7.752, 1.521, 10.726], [3.51, 1.493, 8.152], [5.62, 2.829, 5.512], [5.017, 1.381, 7.618], [7.622, 8.335, 12.47], [6.526, 4.193, 11.425], [8.871, 6.285, 5.854], [3.703, 5.388, 11.191], [0.826, 0.669, 10.245], [7.275, 6.494, 6.195], [7.421, 4.846, 12.601], [-0.006, 6.993, 12.173], [2.263, 4.556, 7.45], [8.531, 4.134, 7.779], [6.737, 0.335, 10.377], [10.399, 9.663, 6.716], [6.222, 5.468, 5.44], [3.064, 0.186, 8.961], [1.222, 7.654, 13.006], [7.186, 9.444, 6.776], [3.75, 6.479, 20.152], [3.842, 10.115, 23.798], [5.488, 6.075, 18.219], [7.054, 9.831, 17.516], [9.078, 2.468, 21.797], [7.338, 7.675, 23.753], [7.344, 10.117, 23.801], [5.589, 3.716, 23.381], [5.674, 2.403, 19.695], [7.341, 1.057, 22.276], [3.601, 3.854, 16.741], [3.923, 7.911, 15.138], [3.839, 2.422, 23.748], [9.082, 2.335, 16.412], [3.844, 6.302, 22.275], [9.091, -0.062, 21.987], [3.762, 0.701, 16.534], [3.838, 4.865, 23.806], [0.342, 9.061, 19.837], [2.084, 2.462, 21.796], [0.344, 4.862, 23.81], [9.086, 7.716, 21.795], [5.593, -0.061, 21.984], [7.242, 8.994, 19.425], [0.468, 1.242, 16.538], [5.789, 0.916, 18.324], [1.951, 2.96, 19.82], [9.543, 4.005, 17.985], [0.356, 1.386, 20.145], [5.594, 8.967, 23.373], [5.587, 2.465, 21.793], [3.685, 5.191, 18.202], [7.339, 4.867, 23.81], [8.887, 2.755, 19.702], [3.834, 9.027, 19.901], [0.334, 2.42, 23.751], [9.088, 3.717, 23.385], [5.561, 7.662, 19.553], [5.593, 5.186, 21.991], [3.899, 1.256, 20.153], [7.341, 6.305, 22.281], [7.375, 1.473, 20.285], [7.11, 3.695, 19.013], [2.095, 8.964, 23.373], [0.345, 6.299, 22.278], [3.941, 0.05, 18.463], [0.065, 3.969, 20.16], [2.1, 7.711, 21.789], [7.334, 2.424, 23.753], [3.848, 7.673, 23.746], [9.092, 5.19, 21.998], [2.162, 7.959, 19.702], [3.841, 1.053, 22.273], [0.293, 0.181, 18.482], [5.176, 8.919, 17.791], [6.642, 9.483, 15.416], [7.424, 6.583, 20.069], [0.349, 7.67, 23.745], [2.776, 7.044, 17.908], [2.092, 5.184, 21.988], [9.092, 8.968, 23.378], [2.045, 9.472, 17.953], [9.536, 6.419, 18.141], [0.342, 10.111, 23.804], [9.028, 7.937, 19.61], [2.592, 2.18, 16.384], [1.604, 4.672, 18.462], [2.089, -0.064, 21.984], [0.34, 1.052, 22.278], [2.09, 3.716, 23.381], [7.689, 0.944, 16.279], [5.594, 7.714, 21.789], [9.55, 9.544, 15.006], [2.113, 1.629, 18.349], [0.421, 6.449, 20.054], [7.606, 5.156, 14.453], [8.161, 0.043, 14.586], [3.897, 3.718, 19.567], [6.249, 5.848, 15.505], [2.564, 8.261, 16.524], [9.374, 1.587, 14.508], [0.675, 0.678, 14.567], [9.115, 1.4, 18.278], [1.958, 9.725, 14.947], [8.936, 6.148, 14.967], [7.456, 5.396, 17.547], [9.576, 7.741, 16.174], [7.377, 7.671, 16.823], [9.266, 9.272, 17.858], [7.889, 3.847, 15.783], [2.613, 8.536, 13.773], [4.99, 4.608, 11.751], [6.002, 7.741, 15.307], [1.833, 2.031, 14.545], [1.191, 7.463, 15.899]]}, "run_times": ["melt and quench of 2 cells with the learned potential PET-MAD, 64 runs (167 atoms): 2,076 to 5,847 s each on 4 vCPUs (AMD EPYC, Intel Xeon).", "r²SCAN relaxation, 128 runs (167 atoms): 122 to 1,165 s each on 16 vCPUs (AMD EPYC, Intel Xeon).", "HSE06 single point, 4 runs (167 atoms): 754 to 1,381 s each on 16 vCPUs (Intel Xeon)."]}